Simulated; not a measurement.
{"formula": "MgNH", "space_group": "P6/m", "property": "electronic permittivity and Born charges", "method": {"name": "HSE06 perturbation theory, with the ions held, on the structure from r²SCAN", "program": "dft", "known_error": "In our tests of HSE06 on 19 crystals without moments, the electronic permittivity was typically 2% from the measured one, and at worst 35% too low, but no tested crystal was molecular or hydrogen-bonded."}, "notes": ["The indices and the reflectance, at normal incidence, hold well below the gap and above the vibrations, and the polarisability is by Clausius and Mossotti's relation. A single permittivity is a mean over directions, and the single index and the reflectance follow from the mean electronic permittivity. The principal indices are listed lowest first, and the birefringence is their spread.", "Tensors have x along a and y in the plane of a and b, and a Born tensor is that of the atom at its site's listed position, with a row for each direction of the field. An element's sites are numbered in the structure's order.", "The structure's stability wasn't tested in HSE06.", "The remaining notes are on the crystal's structure and ground state.", "A real form can lie above another if it is made at high pressure or temperature. DFT can also misrank two forms, as r²SCAN puts rutile above anatase, and hcp Co above bcc.", "The gap in r²SCAN is typically 20 to 30% too narrow, by our tests."], "caution": "The crystal's structure or ground state is in some doubt; see the notes after the results.", "values": {"electronic_permittivity": 2.91, "refractive_index": 1.7, "principal_refractive_indices": [1.689, 1.689, 1.737], "birefringence": 0.048, "reflectance_below_the_gap": 0.068, "electronic_polarisability_Å3_per_formula_unit": 3.29, "electronic_permittivity_tensor": [[2.85, 0, 0], [0, 2.85, 0], [0, 0, 3.02]], "born_charges_e": [{"site": "Mg1", "mean": 1.75, "tensor": [[2.06, 0.17, 0], [0.26, 1.45, 0], [0, 0, 1.73]]}, {"site": "Mg2", "mean": 1.67, "tensor": [[1.59, 0.36, 0], [0.38, 1.66, 0], [0, 0, 1.76]]}, {"site": "N1", "mean": -1.89, "tensor": [[-1.74, -0.11, 0], [-0.16, -1.96, 0], [0, 0, -1.96]]}, {"site": "N2", "mean": -1.75, "tensor": [[-2.19, -0.4, 0], [-0.33, -1.12, 0], [0, 0, -1.94]]}, {"site": "H1", "mean": 0.11, "tensor": [[-0.19, -0.13, 0], [-0.2, 0.31, 0], [0, 0, 0.21]]}, {"site": "H2", "mean": 0.11, "tensor": [[0.29, 0.19, 0], [0.14, -0.17, 0], [0, 0, 0.2]]}]}, "structure": {"cell": {"a": 11.551, "c": 3.683}, "sites": [["Mg", "6j", 0.0709, 0.4269, 0], ["Mg", "6k", 0.1342, 0.7181, 0.5], ["N", "6j", 0.1376, 0.632, 0], ["N", "6k", 0.0756, 0.3459, 0.5], ["H", "6j", 0.2377, 0.6649, 0], ["H", "6k", 0.0571, 0.2493, 0.5]], "relaxed_in": "r²SCAN", "starting_structure": "a measured one from the Crystallography Open Database"}, "ground_state": {"method": "r²SCAN", "program": "dft", "energy_above_hull_meV_per_atom": 6, "magnetic_order": "none"}, "notes_on_the_results": {"notes": ["The remaining notes are on the crystal's structure and ground state.", "The crystal lies 6 meV per atom above another structure of this formula, one from our own calculations in space group Pnma."]}, "run_times": {"this_property": ["HSE06 single point (36 atoms, 20 k-points): 15 s on 16 vCPUs (AMD EPYC).", "HSE06 DFPT permittivity and Born charges with their ground state (36 atoms, 20 k-points, further k-points of its own for the field's response): 5.2 min on 32 vCPUs (Intel Xeon).", "Together these used 2.8 vCPU-hours."]}}